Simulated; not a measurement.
{"step": "acac* + CH3CH2OH* → Hacac* + CH3CH2O*", "abbreviations": {"Hacac": "acetylacetone (enol), C5H8O2", "acac": "acetylacetonate, C5H7O2"}, "face": "Cu(111)", "about": "Part of a network of reactions for the thermal atomic layer deposition of Cu on itself. The slab was cut from the crystal at rev-vdW-DF2's lattice (a = 3.608 Å), and is 6.2 Å thick, with its lowest 50% of atoms held. In rev-vdW-DF2's tests of this slab with Cl, CO and an adatom, a finer k-mesh than the energies' moved an energy of adsorption by up to 0.02 eV (1.4%), a wider cell (where the site was the same) by 0.03 eV (2.2%), and more held layers by 0.04 eV (3.0%), where the percentages are of those energies' mean size.", "method": "Plane-wave PAW DFT in our DFT code. rev-vdW-DF2 made the structures and vibrations, from starts that learned potentials proposed, and r²SCAN+rVV10, optB88-vdW and RPBE are single points on those structures. optB88-vdW is close kin to rev-vdW-DF2, so their agreement shows little, and RPBE has no dispersion, so it binds large fragments too weakly. A star marks what is adsorbed. Each fragment is alone in its cell on a clean face, where a film that grows is crowded and rough. Energies are electronic, with no zero-point energy unless they say so. The slab is Cu100, with its lowest 50 atoms held, in a cell of 1.41 nm² by 25 Å, with a dipole correction. Its k-mesh is 2×2 shifted for structures and 3×3 shifted for energies, which are extrapolated from a Gaussian smearing of 0.2 eV. Each energy had a search for lower electronic states. rev-vdW-DF2's also tested for a magnet, and the other methods have spin only where it found one. Wavenumbers are with the slab held still, so by the reduced mass the stretch of a bond to one of its atoms is too low, by up to about half where that atom is much the lighter. Reactants and products are each at their lowest found, and apart, from runs that aren't among those timed here. Atoms count as bonded within 1.22 times the sum of their covalent radii plus 0.1 Å, and hollows of different stacking aren't told apart.", "search": "The learned potential PET-MAD began 18 scans and 40 guesses with the bonds half made, and refined the lowest, which it also tried at 24 other places. Another learned potential climbed from 32 copies of the lowest tops. DFT tried 3 of the lowest paths, and a lower one may exist. Moves between sites and conformers are taken to be faster than the step. One calculator jumped between all these structures, which is the likely cause of any warning on its trajectory's energy.", "known_errors": ["Against 15 barriers of small molecules on Ru, Rh, Ir and NiAl, derived from measurements (three are those of functionals that match molecular beams, one of them RPBE), the mean absolute error was 0.41 eV (46% of the mean size) in rev-vdW-DF2, 0.50 (55%) in r²SCAN+rVV10, 0.35 (39%) in optB88-vdW and 0.16 (18%) in RPBE. On average rev-vdW-DF2 put the 7 from the gas 0.56 eV (77%) too low, the 5 splittings on the surface 0.29 eV (31%) too low and the 3 recombinations 0.28 eV (22%) too high. In rev-vdW-DF2, 29 differences between them of over 0.2 eV (0.87 on average) were 58% off, and 86% had the right sign. So rev-vdW-DF2 missed our pass mark (0.2 eV and 25%, with differences under 50% off and 85% right in sign). RPBE met it. Trends between faces are barely tested. No measured case had a halogen, a precursor or a large ligand, or was on Mo or a silicide.", "A random 162 steps were searched again on PET-MAD alone, about three times as hard and from another seed. In rev-vdW-DF2 its top was over 0.1 eV lower (about 14% of a typical barrier) in 24, and that much higher in 11. Only 10 of the lower ones were converged saddles that lead to the products, and those were at most 0.5 eV lower.", "As a test of the program alone, VASP made r²SCAN+rVV10 single points on the same structures for 1099 steps of smaller fragments without spin. Its barriers differed from our DFT code's by a mean 0.004 eV (0.6% of their mean size), and by at most 0.03."], "outcome": "The top is a saddle that was converged on DFT's forces, with a negative curvature along its mode. DFT relaxations from its two sides gave the structures before and after it. Those could stop at 0.05 eV/Å, so either may be a shelf and no true minimum.", "top_above_the_reactants_eV": {"rev-vdW-DF2": 0.06, "r²SCAN+rVV10": 0.17, "optB88-vdW": 0.05, "RPBE": 0.16, "range": "0.12 eV, 109% of their mean size (0.12 eV without RPBE)"}, "reaction_energy_eV": {"rev-vdW-DF2": -0.19, "r²SCAN+rVV10": -0.07, "optB88-vdW": -0.17, "RPBE": -0.22, "range": "0.15 eV, 92% of their mean size (0.12 eV without RPBE)", "signs": "agree"}, "rates": {"about": "By transition-state theory, at kT/h over the highest in free energy of the top and the two sides, with no tunnelling, diffusion or count of equivalent paths. Where two fragments meet, a constant is per site, and is to be multiplied by both coverages. The adsorbate's atoms vibrate harmonically on a rigid slab, with imaginary modes and those under 50 cm⁻¹ raised to that, which understates the entropy of what is loosely bound.", "°C": [200, 300, 400], "forward": {"rev-vdW-DF2_zero_point_change_to_the_top_eV": -0.07, "rev-vdW-DF2_prefactor_over_the_top_at_300_°C_per_s": "3.5e+11", "log10_rate_constant_per_s": {"rev-vdW-DF2": [11.7, 11.7, 11.6], "r²SCAN+rVV10": [10.6, 10.7, 10.8], "optB88-vdW": [11.8, 11.7, 11.6], "RPBE": [10.7, 10.8, 10.9], "range": [1.2, 1.0, 0.8], "range_without_RPBE": [1.2, 1.0, 0.8]}}, "backward": {"rev-vdW-DF2_zero_point_change_to_the_top_eV": -0.07, "rev-vdW-DF2_prefactor_over_the_top_at_300_°C_per_s": "6.3e+11", "log10_rate_constant_per_s": {"rev-vdW-DF2": [9.9, 10.3, 10.5], "r²SCAN+rVV10": [9.9, 10.3, 10.5], "optB88-vdW": [10.1, 10.4, 10.6], "RPBE": [8.5, 9.1, 9.5], "range": [1.6, 1.3, 1.1], "range_without_RPBE": [0.2, 0.1, 0.1]}}}, "in_rev-vdW-DF2": {"apart": {"acac*": "O to 2 Cu (×2)", "CH3CH2OH*": "no bond to the slab", "CH3CH2O*": "O to 3 Cu", "Hacac*": "no bond to the slab"}, "along_the_path": {"before": {"eV_against_the_top_on_the_structures_mesh": -0.33, "parting_O22–H23_Å": 1.0, "forming_O14–H23_Å": 1.66, "bonded": "O to 1 Cu (×3)"}, "top": {"eV_against_the_top_on_the_structures_mesh": 0.0, "parting_O22–H23_Å": 1.38, "forming_O14–H23_Å": 1.1, "bonded": "O to 1 Cu; O to 2 Cu"}, "after": {"eV_against_the_top_on_the_structures_mesh": -0.31, "parting_O22–H23_Å": 3.43, "forming_O14–H23_Å": 1.04, "bonded": "O to 3 Cu"}}, "at_the_top": {"bonds_to_the_slab_Å": {"O6–Cu(s)": [2.03], "O22–Cu(s)": [2.07, 2.1]}, "own_bonds_Å": {"C1–C5": 1.5, "C5–O6": 1.27, "C5–C7": 1.42, "C7–C9": 1.39, "C9–C10": 1.5, "C9–O14": 1.31, "C15–C19": 1.52, "C19–O22": 1.44}, "bader_charge_e": -0.65, "bader_charges_e": {"C1": -0.01, "C5": 0.8, "O6": -1.14, "C7": -0.05, "C9": 0.68, "C10": 0.02, "O14": -1.17, "C15": 0.02, "C19": 0.47, "O22": -1.08}, "work_function_eV": {"clean": 5.04, "with_it": 4.09}, "d_band_centre_of_the_bonded_atoms_when_clean_eV": -2.45, "largest_move_of_a_slab_atom_Å": 0.12, "wavenumbers_cm-1": "175i 22 37 53 59 66 88 99 119 129 140 141 155 172 189 235 250 279 355 407 442 495 526 613 634 777 779 837 856 925 945 991 999 1006 1015 1040 1075 1119 1180 1246 1252 1305 1330 1340 1349 1354 1390 1407 1414 1419 1426 1428 1442 1448 1481 1540 1730 2844 2872 2906 2923 2923 2985 2989 2993 3012 3043 3054 3102", "structure_Å": "C1 0.00 0.00 3.32; H2 -1.06 0.26 3.24; H3 0.39 0.25 4.32; H4 0.53 0.62 2.57; C5 0.19 -1.45 2.97; O6 -0.44 -1.93 1.97; C7 1.13 -2.22 3.70; H8 1.70 -1.70 4.47; C9 1.52 -3.53 3.42; C10 2.76 -4.10 4.02; H11 2.56 -5.07 4.48; H12 3.22 -3.43 4.75; H13 3.48 -4.28 3.20; O14 0.91 -4.37 2.62; C15 -1.72 -6.26 3.45; H16 -0.72 -6.12 3.87; H17 -2.41 -6.54 4.27; H18 -1.69 -7.10 2.73; C19 -2.22 -5.00 2.77; H20 -3.23 -5.17 2.34; H21 -2.30 -4.16 3.48; O22 -1.34 -4.58 1.70; H23 -0.12 -4.25 2.26; Cu(s) -0.79 -1.24 0.09; Cu(s) -2.10 -3.51 0.07; Cu(s) -0.81 -5.74 0.07"}}, "notes": ["Whatever has over nine atoms other than H is in a wider cell than the rest. Each energy is taken against its own cell's clean slab."], "notes_on_the_results": {"doubts": ["The minimum just before the top, with the reactants side by side, lies 0.28 eV below them apart, so the barrier from there is that much higher."]}, "run_times": ["a search for a fragment's poses with the learned potential PET-MAD (114 atoms): 1,574 s on 16 vCPUs (Intel Xeon).", "a search for a step's saddles with the learned potential PET-MAD (123 atoms): 3,021 s on 16 vCPUs (AMD EPYC).", "rev-vdW-DF2 search for a saddle and its ends in our DFT code, with the learned potential PET-MAD choosing the steps, 2 runs (123 atoms): 291 to 6,788 s each on 16 vCPUs (AMD EPYC).", "rev-vdW-DF2 relaxation of a slab in our DFT code (100 atoms): 52 s on 16 vCPUs (AMD EPYC).", "rev-vdW-DF2 single point on a slab in our DFT code, with a search for lower electronic states, 3 runs (100 to 123 atoms): 39 to 1,999 s each on 16 vCPUs (AMD EPYC, Intel Xeon).", "r²SCAN+rVV10 single point on a slab in our DFT code, with a search for lower electronic states, 2 runs (100 to 123 atoms): 264 to 521 s each on 16 vCPUs (AMD EPYC, Intel Xeon).", "optB88-vdW single point on a slab in our DFT code, with a search for lower electronic states, 2 runs (100 to 123 atoms): 194 to 340 s each on 16 vCPUs (Intel Xeon).", "RPBE single point on a slab in our DFT code, with a search for lower electronic states, 2 runs (100 to 123 atoms): 118 to 159 s each on 16 vCPUs (Intel Xeon).", "searches for saddles and their ends with a learned potential, and not DFT (123 atoms): 33 s on one shared H100.", "rev-vdW-DF2 force constants of an adsorbate by finite differences in our DFT code, 4 runs (123 atoms): 1,729 to 4,151 s each on 16 vCPUs (AMD EPYC, Intel Xeon)."]}